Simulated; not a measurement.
{"formula": "Cs2ZnS2", "space_group": "Ibam", "property": "Bader charges", "method": {"name": "r²SCAN+rVV10, with Bader's analysis of the density", "program": "our DFT code", "known_error": "In our tests on over 100 crystals, our DFT code's and VASP's mean charges of an element differed by 0.01 e in the median, and by about 0.3 e at most, in perchlorates, where our DFT code's match a calculation with all the electrons."}, "notes": ["A Bader charge is not an oxidation state: in a salt it's usually smaller, and in an alloy it also counts how the atoms share the space.", "Our own script averages the atoms' charges, and gives any maximum of the density on a bond between two like atoms of a non-metal or metalloid to those atoms.", "The remaining notes are on the crystal's structure and ground state.", "The gap in r²SCAN+rVV10 is typically 20 to 30% too narrow, by our tests."], "structure": {"cell": {"a": 7.167, "b": 13.793, "c": 6.344}, "sites": [["Cs", "8j", 0.166, 0.3507, 0], ["Zn", "4a", 0, 0, 0.25], ["S", "8j", 0.1719, 0.0928, 0]], "relaxed_in": "r²SCAN+rVV10", "starting_structure": "a calculated one, made by putting other elements into a structure from the Materials Project or the Crystallography Open Database and relaxing it with the learned potential PET-OMat"}, "values": {"mean_charges_e": {"Cs": 0.78, "Zn": 0.88, "S": -1.22}, "mean_basin_volumes_Å3": {"Cs": 37.9, "Zn": 12.5, "S": 34.1}}, "ground_state": {"method": "r²SCAN+rVV10", "program": "our DFT code", "energy_above_hull_meV_per_atom": 0, "magnetic_order": "none"}, "run_times": {"this_property": ["Our DFT code, r²SCAN+rVV10 single point with Bader charges (10 atoms, 128 k-points): 26 s on 4 vCPUs (Intel Xeon)."]}}